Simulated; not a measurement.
{"formula": "Ni2HfGa", "space_group": "Fm-3m", "property": "Bader charges", "method": {"name": "r²SCAN, with Bader's analysis of the density", "program": "our DFT code", "known_error": "In our tests on over 100 crystals, our DFT code's and VASP's mean charges of an element differed by 0.01 e in the median, and by about 0.3 e at most, in perchlorates, where our DFT code's match a calculation with all the electrons."}, "notes": ["A Bader charge is not an oxidation state: in a salt it's usually smaller, and in an alloy it also counts how the atoms share the space.", "Our own script averages the atoms' charges, and gives any maximum of the density on a bond between two like atoms of a non-metal or metalloid to those atoms.", "Electrons between the atoms, as in an electride, count as an atom's unless the density has a maximum there.", "The values leave out spin–orbit coupling.", "The remaining notes are on the crystal's structure and ground state.", "A real form can lie above another if it is made at high pressure or temperature. DFT can also misrank two forms, as r²SCAN puts rutile above anatase, and hcp Co above bcc."], "values": {"mean_charges_e": {"Ni": -0.75, "Hf": 1.57, "Ga": -0.07}, "mean_basin_volumes_Å3": {"Ni": 14.0, "Hf": 12.7, "Ga": 14.1}}, "structure": {"cell": {"a": 6.024}, "sites": [["Ni", "8c", 0.25, 0.25, 0.25], ["Hf", "4a", 0, 0, 0], ["Ga", "4b", 0.5, 0.5, 0.5]], "relaxed_in": "r²SCAN", "starting_structure": "a measured one from the Crystallography Open Database"}, "ground_state": {"method": "r²SCAN", "program": "our DFT code", "energy_above_hull_meV_per_atom": 56, "magnetic_order": "none"}, "notes_on_the_results": {"notes": ["The remaining notes are on the crystal's structure and ground state.", "The crystal lies 56 meV per atom above another structure of this formula, one from Alexandria in space group P6_3/mmc."]}, "run_times": {"this_property": ["Our DFT code, r²SCAN single point with Bader charges (4 atoms, 16×16×16 k-mesh): 12 s on 4 vCPUs (AMD EPYC)."]}}